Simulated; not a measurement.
{"formula": "SrCaZnSb2", "space_group": "Cmc2_1", "property": "large polarons", "method": {"name": "r²SCAN+rVV10, by Fröhlich's model and Feynman's solution of it, from the band masses, the Born charges and the vibrations at Γ, with the response to a field in r²SCAN", "program": "dft", "known_error": "In our tests on six simple semiconductors and halides, the electrons' coupling lay within 20% of the value that follows from measurements in five (listed by Devreese, arXiv:cond-mat/0004497) and was half of it in CuCl (whose measured phonon we took from memory), and holes, edges of d or f bands and compounds of Pb, Bi or Po weren't tested."}, "notes": ["Spin–orbit coupling is left out. Where an edge is made of the levels of Sb, other than s levels, it can change that carrier's mass severalfold, and the other values change with the mass.", "Masses are in electron masses, at the polar phonons' energy from each band edge, and α is the Fröhlich coupling. The model leaves out short-range forces, which can trap a carrier whatever its α.", "Here k is in the reciprocal vectors of the cell that is given.", "The remaining notes are on the crystal's structure and ground state.", "With spin–orbit coupling a gap in r²SCAN+rVV10 is usually too narrow, so it needn't be nearer the real one than the gap without."], "caution": "Some of these results are doubtful; see the notes after them.", "values": {"electron_frohlich_coupling": 0.616, "electron_polaron_binding_meV": 12, "electron_polaron_mass_m_e": 0.33, "hole_frohlich_coupling": 0.638, "hole_polaron_binding_meV": 13, "hole_polaron_mass_m_e": 0.35, "mean_longitudinal_polar_phonon_meV": 19}, "structure": {"cell": {"a": 4.585, "b": 17.621, "c": 7.234}, "sites": [["Sr", "4a", 0, 0.202, 0], ["Ca", "4a", 0, 0.0168, 0.282], ["Zn", "4a", 0, 0.41, 0.1233], ["Sb", "4a", 0, 0.1629, 0.5261], ["Sb", "4a", 0, 0.4365, 0.5027]], "relaxed_in": "r²SCAN+rVV10", "starting_structure": "a calculated one from the Open Quantum Materials Database"}, "ground_state": {"method": "r²SCAN+rVV10", "program": "dft", "energy_above_hull_meV_per_atom": 0, "magnetic_order": "none"}, "notes_on_the_results": {"notes": ["ε∞ is 10.75 and ε₀ is 17.8, and 1/ε∞ − 1/ε₀, as a mean over directions, is 0.0368. The longitudinal polar modes that screen most lie between 10 and 27 meV.", "Electrons, at the zone-boundary point k = (0, 1, 0): the conductivity mass is 0.29, and α uses ⟨√m⟩² = 0.36. Summed over the polar modes, α is 0.62, and with a mean phonon of 19 meV the length √(ħ/2mω) is 23.6 Å. The polaron is bound by 11.8 meV, and its mass is 0.33. With the band's anisotropy, the coupling adds to the polaron's mass, to first order, as α = 0.75 would in a round band. By direction and band, the masses run from about 0.13 to 0.87 or more, so one mass stands for them only roughly.", "Holes, at Γ: the conductivity mass is 0.29, and α uses ⟨√m⟩² = 0.47. Summed over the polar modes, α is 0.64, and with a mean phonon of 20 meV the length √(ħ/2mω) is 20.0 Å. The polaron is bound by 13.0 meV, and its mass is 0.35. With the band's anisotropy, the coupling adds to the polaron's mass, to first order, as α = 1.04 would in a round band. By direction and band, the masses run from about 0.10 to 1.4 or more, so one mass stands for them only roughly.", "Each band within 0.12 eV of an edge is calculated out to 0.4 Å⁻¹ from it, and interpolated smoothly between the calculated directions. The conductivity mass is from the carriers' mean squared speed in those bands, by Boltzmann's weights. Their kT is set to two fifths of the phonons' energy, so that a parabolic band's current would be carried at that energy.", "For the coupling and the range of masses, a band is taken as a parabola in each direction, which understates α and the polaron's mass where it flattens further out. Where it doesn't reach the phonons' energy, the parabola is fitted where it comes nearest to that, and is rough. In the coupling, a split-off band counts by its Boltzmann factor at 300 K, or is left out if it's over 0.04 eV away and flat in some direction. A polaron's mass is the conductivity mass times the factor that Feynman's whole solution gives for the ellipsoid that best fits its band.", "With so narrow a calculated gap, ε∞ and a light band's mass can be far off, and the polarons' values with them.", "The remaining notes are on the crystal's structure and ground state.", "In r²SCAN+rVV10, a gap as narrow as this crystal's is often half the real one, or less."]}, "run_times": {"this_property": ["r²SCAN+rVV10 finite-difference Γ-point phonons with their ground state (10 atoms, 160 k-points): 2.6 min on 16 vCPUs (AMD EPYC).", "r²SCAN DFPT permittivity and Born charges with their ground state (10 atoms, 160 k-points, 630-point k-mesh for the density and further k-points of its own for the field's response): 1.7 min on 16 vCPUs (AMD EPYC).", "r²SCAN+rVV10 single point with band energies, 2 runs (10 atoms, 120 k-points, bands at 56 k-points): 13 to 14 s each on 16 vCPUs (AMD EPYC).", "r²SCAN+rVV10 single point with band energies (10 atoms, 120 k-points, bands at 169 k-points): 76 s on 4 vCPUs (Intel Xeon).", "Together these used 82 vCPU-minutes."]}}